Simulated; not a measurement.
{"molecule": "RuCl(CO)3", "what": "How tricarbonylchlororuthenium ionises, takes up an electron and breaks into ions, in the gas", "formula": "C3ClO3Ru", "ligands": {"CO": "carbonyl"}, "about": "Each species is calculated as one molecule in vacuum, in its lowest form found. Molecules are chosen to fill series, and some have never been made.", "series": ["The ions of MCl(CO)3, in the gas", "The ions of Ru(CO)3X, in the gas", "The ions of RuClₙ(CO)3, in the gas", "The ions of RuCl(CO)ₙ, in the gas", "Ions by the loss of Cl from MCl(CO)3, in the gas", "Ions by the loss of X from Ru(CO)3X, in the gas", "Ions by the loss of Cl from RuCl(CO)ₙ, in the gas", "Ions by the loss of CO from MCl(CO)3, in the gas", "Ions by the loss of CO from Ru(CO)3X, in the gas", "Ions by the loss of CO from RuClₙ(CO)3, in the gas", "Ions by the loss of CO from RuCl(CO)ₙ, in the gas"], "method": {"program": "PySCF 2.15.1, with density fitting. Our own code converges most of its orbitals, by direct minimisation, moves the atoms, and does some of its sums in a faster order.", "structures": "Relaxed in ωB97X-D3(BJ) and def2-TZVP (def2-SVP on C and H past 12 atoms), with core potentials beyond Kr, and with diffuse s and p functions for an anion. Differences of its forces gave the harmonic vibrations. Hirshfeld's charges and spins rest on spherical, spin-restricted Hartree–Fock atoms in their ground configurations, with fractional fillings.", "search": "A neutral's shapes, conformers and spins were searched with the learned potential OrbMol-v2, and then with DFT. Each ion was relaxed in its likely spins, first in def2-SVP, from the neutral's structure, from forms that the potential proposed and, with up to 8 atoms, from stretched and bent ones. It's the lowest form that any start reached, even if its bonds changed. Other isomers weren't searched for, and may lie lower.", "energies": "Differences of single points on those structures, with all electrons and scalar relativity (X2C), in x2c-TZVPPall with diffuse s, p and d functions (on H, x2c-TZVPall with a diffuse s). Each electronic state is the lowest found in ωB97X-D3(BJ), and the other methods start from it. Open shells are unrestricted, and so is a singlet where that was found to lower it. The main method is ωB97M-V, whose VV10 term is added after convergence, and B2GP-PLYP is a double hybrid. Each species has the spin that is lowest in ωB97M-V, unless all three other functionals put another lower. PBE0, and r²SCAN more so, tend to spread a hole or an extra electron too widely, which makes such ions too stable. An anion counts only if it holds its electron, in ωB97M-V and at its own structure, since the energy of one that doesn't depends on the basis.", "CCSD(T)": "On BHandHLYP's determinant of the same state, in x2c-QZVPPall with diffuse s to f functions (on H, x2c-TZVPPall with diffuse s and p). The empty orbitals are cut to the natural ones with fillings over about 10⁻⁴, and MP2 adds the rest. The valence is correlated, with the outer core of groups 1 to 12 and the filled d shell of groups 13 and 14. It isn't extrapolated to a complete basis.", "shared_terms": "Every method's value includes the same spin–orbit shift, from two-component X2C with Boettger's screening, in a split-valence basis, with 30% exact and 70% non-collinear Slater exchange, whose spin part is scaled where a transition metal's spin would otherwise change. In tests that scaling itself lowered a state by up to 0.14 eV (2% of an ionisation energy), and which states had it isn't recorded. The shift can also miss much of a degenerate level's lowering, which matters most in small radicals of heavy metals. Adiabatic values and thresholds are for 0 K, with the same unscaled zero-point energies. Vertical ones have none. An affinity is positive where the anion lies below the neutral.", "neutrals_whose_search_was_refined_in_PBE0-D3(BJ)_in_dft": ["Ru(CO)3", "RuCl(CO)2", "CO"]}, "checks_against_measurements": ["On 24 measured vertical ionisation energies of transition metals' compounds (d⁰ and d¹⁰ halides and oxides, metallocenes and two carbonyls), ωB97M-V is off by a mean of 0.22 eV (2.3%), which passes the limit of 5% that was set beforehand, as do its trends. It had no case like this one, so this counts as unchecked.", "On 23 measured adiabatic ionisation energies of transition metals' compounds (small oxides, carbonyls, Cp compounds and three monofluorides), ωB97M-V is off by a mean of 0.22 eV (2.9%), which passes the limit of 5% that was set beforehand, as do its trends. It had no case like this one, so this counts as unchecked.", "On 36 measured adiabatic electron affinities of transition metals' compounds (mostly oxides and carbonyls, with only two halides), ωB97M-V is off by a mean of 0.20 eV (9.8%), which passes the limit of 12% that was set beforehand, as do its trends. It had no case like this one, so this counts as unchecked.", "On 14 measured vertical detachment energies (two thirds of them of metal halides' closed-shell anions), ωB97M-V is off by a mean of 0.13 eV (2.7%), but that is too few to judge. It gave no value for 1 more. Its mean signed error is -2.0%, and its largest is 0.22 eV. Its differences between related molecules are 17% off, and 5 of the 5 that are clearly not zero have the right sign. The other methods' mean errors are PBE0-D3(BJ) 11.1% on 14, r²SCAN-D4 15.0% on 14, B2GP-PLYP-D3(BJ) 5.4% on 14, CCSD(T) 1.2% on 14.", "On 16 measured thresholds of dissociative ionisation (of halomethanes, three hydrides and three carbonyls), ωB97M-V is off by a mean of 0.25 eV (2.1%), which passes the limit of 3% that was set beforehand, as do its trends. It had no case like this one, so this counts as unchecked.", "Vertical affinities and the other thresholds have no check of their own."], "check_of_the_search": "120 of these molecules, of up to 25 atoms, were drawn at random and calculated again from other starts, with twice the search. Of 63 main-group ones, 59 kept their ionisation energies and adiabatic affinity within 0.05 eV (about 0.5% of an ionisation energy), and in 1 a value changed by over 0.2 eV or only one search found the ion. Of 57 with a transition metal, 54 kept their ionisation energies and adiabatic affinity within 0.05 eV (about 0.5% of an ionisation energy), and in none a value changed by over 0.2 eV or only one search found the ion.", "check_in_a_second_code": "Psi4 1.11 repeated ωB97M-V's single points for 56 small molecules drawn at random, from its own first guess and with no search for the electronic state. Of 99 adiabatic ionisation energies and affinities, 88 agree within 0.02 eV (about 0.2% of an ionisation energy, or 1% of an affinity), and 9 differ by over 0.1 eV. In 8 of those Psi4's total energies are the higher, as they would be if it stopped in a higher state. The median difference is 0.3 meV. ", "doubts": ["Some of these results are doubtful; see the notes after them."], "ionisation": {"vertical_ionisation_energy": {"eV": {"ωB97M-V": 9.14, "PBE0-D3(BJ)": 9.14, "r²SCAN-D4": 9.14, "B2GP-PLYP-D3(BJ)": 9.35, "CCSD(T)": 9.16}, "agreement": "They agree on its sign, and span 0.21 eV (2% of ωB97M-V's).", "of_which_eV": {"spin–orbit": -0.01}}, "adiabatic_ionisation_energy": {"eV": {"ωB97M-V": 8.06, "PBE0-D3(BJ)": 8.03, "r²SCAN-D4": 7.95, "B2GP-PLYP-D3(BJ)": 8.04, "CCSD(T)": 8.01}, "agreement": "They agree on its sign, and span 0.11 eV (1% of ωB97M-V's).", "of_which_eV": {"zero-point": 0.03, "spin–orbit": 0.0}}, "the_ion's_relaxation_from_the_neutral's_structure_in_ωB97M-V_eV": -1.13, "the_orbital_that_is_emptied_in_ωB97M-V": {"percent_on": {"Ru 4d": 55, "Cl 3p": 29, "O 2p": 8, "C 2p": 6}, "rms_radius_Å": 1.8, "without_that_electron_it_is_a": "triplet"}}, "attachment": {"vertical_electron_affinity": {"eV": {"ωB97M-V": 2.35, "PBE0-D3(BJ)": 2.43, "r²SCAN-D4": 2.55, "B2GP-PLYP-D3(BJ)": 2.9, "CCSD(T)": 2.65}, "agreement": "They agree on its sign, and span 0.55 eV (23% of ωB97M-V's).", "of_which_eV": {"spin–orbit": -0.01}}, "adiabatic_electron_affinity": {"eV": {"ωB97M-V": 2.56, "PBE0-D3(BJ)": 2.78, "r²SCAN-D4": 2.98, "B2GP-PLYP-D3(BJ)": 3.24, "CCSD(T)": 2.93}, "agreement": "They agree on its sign, and span 0.68 eV (27% of ωB97M-V's).", "of_which_eV": {"zero-point": 0.01, "spin–orbit": -0.01}}, "anion's_vertical_detachment_energy": {"eV": {"ωB97M-V": 3.46, "PBE0-D3(BJ)": 3.57, "r²SCAN-D4": 3.66, "B2GP-PLYP-D3(BJ)": 3.99, "CCSD(T)": 3.74}, "agreement": "They agree on its sign, and span 0.53 eV (15% of ωB97M-V's).", "of_which_eV": {"spin–orbit": -0.03}}, "the_ion's_relaxation_from_the_neutral's_structure_in_ωB97M-V_eV": -0.2, "the_extra_electron's_orbital_in_the_relaxed_anion_in_ωB97M-V": {"percent_on": {"Ru 4d": 76, "Ru 5s": 9, "C 2p": 7, "O 2p": 5}, "rms_radius_Å": 1.4, "without_that_electron_it_is_a": "doublet"}}, "breaking": {"a_threshold_is": "The least energy that an electron has to bring, for two parts at rest in their lowest forms. An ion can appear later than that, since no barrier or rate of breaking is calculated, and attachment happens only at the molecule's resonances, which aren't calculated either. A negative threshold means that the step gives out energy. To break a bond into neutrals or an ion pair, an electron usually has to excite the molecule first, which can take several eV more than the energy given. Only the breaks that are listed were calculated, and another, such as one within a ligand or the loss of H2 or HX, may need less.", "breaks": [{"parts": [{"species": "Ru(CO)3", "name": "tricarbonylruthenium", "spins": {"Ru(CO)3": "singlet", "Ru(CO)3⁺": "doublet", "Ru(CO)3⁻": "doublet"}, "in_ωB97M-V_eV": {"adiabatic ionisation energy": 7.16, "adiabatic electron affinity": 1.58}}, {"species": "Cl", "name": "chlorine atom", "spins": {"Cl": "doublet", "Cl⁺": "triplet", "Cl⁻": "singlet"}, "in_ωB97M-V_eV": {"adiabatic ionisation energy": 12.99, "adiabatic electron affinity": 3.59}}], "thresholds": [{"bond dissociation energy at 0 K": "RuCl(CO)3 → Ru(CO)3 + Cl", "eV": {"ωB97M-V": 3.67, "PBE0-D3(BJ)": 3.51, "r²SCAN-D4": 3.49, "B2GP-PLYP-D3(BJ)": 3.23, "CCSD(T)": 3.43}, "agreement": "They agree on its sign, and span 0.44 eV (12% of ωB97M-V's).", "of_which_eV": {"zero-point": -0.04, "spin–orbit": -0.03}}, {"dissociative ionisation": "e⁻ + RuCl(CO)3 → Ru(CO)3⁺ + Cl + 2 e⁻", "eV": {"ωB97M-V": 10.83, "PBE0-D3(BJ)": 10.98, "r²SCAN-D4": 11.18, "B2GP-PLYP-D3(BJ)": 11.03, "CCSD(T)": 10.96}, "agreement": "They agree on its sign, and span 0.35 eV (3% of ωB97M-V's).", "of_which_eV": {"zero-point": -0.04, "spin–orbit": -0.04}, "dissociation_energy_of_RuCl(CO)3⁺_into_these_in_ωB97M-V_eV": 2.77}, {"dissociative ionisation": "e⁻ + RuCl(CO)3 → Ru(CO)3 + Cl⁺ + 2 e⁻", "eV": {"ωB97M-V": 16.65, "PBE0-D3(BJ)": 16.48, "r²SCAN-D4": 16.51, "B2GP-PLYP-D3(BJ)": 16.12, "CCSD(T)": 16.33}, "agreement": "They agree on its sign, and span 0.53 eV (3% of ωB97M-V's).", "of_which_eV": {"zero-point": -0.04, "spin–orbit": 0.0}, "dissociation_energy_of_RuCl(CO)3⁺_into_these_in_ωB97M-V_eV": 8.59}, {"dissociative attachment": "e⁻ + RuCl(CO)3 → Ru(CO)3⁻ + Cl", "eV": {"ωB97M-V": 2.09, "PBE0-D3(BJ)": 1.7, "r²SCAN-D4": 1.49, "B2GP-PLYP-D3(BJ)": 1.25, "CCSD(T)": 1.64}, "agreement": "They agree on its sign, and span 0.84 eV (40% of ωB97M-V's).", "of_which_eV": {"zero-point": -0.08, "spin–orbit": -0.03}, "dissociation_energy_of_RuCl(CO)3⁻_into_these_in_ωB97M-V_eV": 4.64}, {"dissociative attachment": "e⁻ + RuCl(CO)3 → Ru(CO)3 + Cl⁻", "eV": {"ωB97M-V": 0.08, "PBE0-D3(BJ)": -0.01, "r²SCAN-D4": -0.08, "B2GP-PLYP-D3(BJ)": -0.27, "CCSD(T)": -0.1}, "agreement": "They disagree on its sign, and span 0.35 eV (438% of ωB97M-V's).", "of_which_eV": {"zero-point": -0.04, "spin–orbit": 0.01}, "dissociation_energy_of_RuCl(CO)3⁻_into_these_in_ωB97M-V_eV": 2.64}, {"ion pair": "e⁻ + RuCl(CO)3 → Ru(CO)3⁺ + Cl⁻ + e⁻", "eV": {"ωB97M-V": 7.24, "PBE0-D3(BJ)": 7.46, "r²SCAN-D4": 7.61, "B2GP-PLYP-D3(BJ)": 7.52, "CCSD(T)": 7.44}, "agreement": "They agree on its sign, and span 0.37 eV (5% of ωB97M-V's).", "of_which_eV": {"zero-point": -0.04, "spin–orbit": 0.0}}]}, {"parts": [{"species": "RuCl(CO)2", "name": "dicarbonylchlororuthenium", "spins": {"RuCl(CO)2": "doublet"}, "notes": ["Its ions weren't calculated here."]}, {"species": "CO", "name": "carbon monoxide", "spins": {"CO": "singlet", "CO⁺": "doublet"}, "in_ωB97M-V_eV": {"adiabatic ionisation energy": 14.21}, "notes": ["No form of CO⁻ was found that holds its electron and lies less than 1 eV above CO, in ωB97X-D3(BJ) and without zero-point energy."]}], "thresholds": [{"bond dissociation energy at 0 K": "RuCl(CO)3 → RuCl(CO)2 + CO", "eV": {"ωB97M-V": 1.17, "PBE0-D3(BJ)": 1.27, "r²SCAN-D4": 1.28, "B2GP-PLYP-D3(BJ)": 1.24, "CCSD(T)": 1.16}, "agreement": "They agree on its sign, and span 0.12 eV (10% of ωB97M-V's).", "of_which_eV": {"zero-point": -0.09, "spin–orbit": 0.0}}, {"dissociative ionisation": "e⁻ + RuCl(CO)3 → RuCl(CO)2 + CO⁺ + 2 e⁻", "eV": {"ωB97M-V": 15.38, "PBE0-D3(BJ)": 15.25, "r²SCAN-D4": 15.11, "B2GP-PLYP-D3(BJ)": 15.26, "CCSD(T)": 15.16}, "agreement": "They agree on its sign, and span 0.27 eV (2% of ωB97M-V's).", "of_which_eV": {"zero-point": -0.08, "spin–orbit": 0.0}, "dissociation_energy_of_RuCl(CO)3⁺_into_these_in_ωB97M-V_eV": 7.32}]}], "notes": ["Some or all of the channels that give an ion of RuCl(CO)2 are missing here, and they may need much less than those given."]}, "structures": [{"species": "RuCl(CO)3", "spin": "doublet", "⟨S²⟩_in_ωB97M-V": 0.75, "spins_relaxed": ["doublet", "quartet"], "starts_relaxed": {"by the learned potential": 22, "by DFT": 12}, "in_ωB97X-D3(BJ)": {"parts": [{"part": "Ru", "count": 1, "Hirshfeld_charge_e": 0.32, "Hirshfeld_spin": 0.98}, {"part": "Cl", "count": 1, "distances_Å": {"Ru–Cl": 2.348}, "Hirshfeld_charge_e": -0.35, "Hirshfeld_spin": 0.0}, {"part": "CO", "count": 2, "distances_Å": {"Ru–C": 1.974}, "Hirshfeld_charge_e": 0.05, "Hirshfeld_spin": 0.01}, {"part": "CO", "count": 1, "distances_Å": {"Ru–C": 1.881}, "Hirshfeld_charge_e": -0.07, "Hirshfeld_spin": 0.0}], "angles_degrees": {"C–Ru–C": [92, 175], "C–Ru–Cl": [88, 180]}, "zero_point_energy_eV": 0.714, "harmonic_wavenumbers_cm⁻¹": "55 79 80 84 106 337 338 350 416 418 461 481 551 588 607 2126 2186 2259", "atoms_Å": "Ru 0.000 0.000 0.000; Cl -1.134 0.208 -2.046; C 1.382 -1.024 -0.968; O 2.160 -1.606 -1.541; C -1.463 1.041 0.821; O -2.308 1.637 1.270; C 0.905 -0.174 1.640; O 1.452 -0.281 2.634"}}, {"species": "RuCl(CO)3⁺", "spin": "singlet", "spins_relaxed": ["singlet", "triplet"], "starts_relaxed": {"by the learned potential": 38, "by DFT": 12}, "in_ωB97X-D3(BJ)": {"parts": [{"part": "Ru", "count": 1, "Hirshfeld_charge_e": 0.57}, {"part": "Cl", "count": 1, "distances_Å": {"Ru–Cl": 2.196}, "Hirshfeld_charge_e": -0.1}, {"part": "CO", "count": 1, "distances_Å": {"Ru–C": 1.972}, "Hirshfeld_charge_e": 0.16}, {"part": "CO", "count": 2, "distances_Å": {"Ru–C": 1.869}, "Hirshfeld_charge_e": 0.18}], "angles_degrees": {"C–Ru–C": [90], "C–Ru–Cl": [103, 161]}, "zero_point_energy_eV": 0.747, "harmonic_wavenumbers_cm⁻¹": "58 75 97 100 115 381 400 406 423 444 472 492 570 576 639 2249 2256 2301", "atoms_Å": "Ru 0.000 0.000 0.000; Cl 2.118 0.546 0.199; C -1.941 0.140 -0.323; O -3.040 0.251 -0.514; C 0.057 -1.576 -1.004; O 0.138 -2.526 -1.597; C -0.329 -1.003 1.543; O -0.478 -1.610 2.475"}}, {"species": "RuCl(CO)3⁻", "spin": "singlet", "spins_relaxed": ["singlet", "triplet"], "starts_relaxed": {"by the learned potential": 22, "by DFT": 8}, "in_ωB97X-D3(BJ)": {"parts": [{"part": "Ru", "count": 1, "Hirshfeld_charge_e": 0.09}, {"part": "Cl", "count": 1, "distances_Å": {"Ru–Cl": 2.401}, "Hirshfeld_charge_e": -0.46}, {"part": "CO", "count": 2, "distances_Å": {"Ru–C": 1.898}, "Hirshfeld_charge_e": -0.2}, {"part": "CO", "count": 1, "distances_Å": {"Ru–C": 1.824}, "Hirshfeld_charge_e": -0.24}], "angles_degrees": {"C–Ru–C": [89, 142], "C–Ru–Cl": [94, 169]}, "zero_point_energy_eV": 0.705, "harmonic_wavenumbers_cm⁻¹": "48 76 87 88 106 300 352 422 429 480 509 520 569 648 664 1978 1996 2100", "atoms_Å": "Ru 0.000 0.000 0.000; Cl -1.434 -0.291 -1.903; C 1.237 -1.335 -0.540; O 1.917 -2.251 -0.702; C -1.425 0.327 1.211; O -2.235 0.342 2.030; C 1.175 0.517 1.296; O 1.928 0.878 2.101"}}], "notes_on_the_results": {"doubts": ["ωB97M-V is 0.45 eV from CCSD(T) for e⁻ + RuCl(CO)3 → Ru(CO)3⁻ + Cl (and over 0.35 eV for the adiabatic electron affinity), so the main value is unsure."]}, "run_times": ["search over shapes, conformers and spins, with the learned potential OrbMol-v2 (8 atoms): 23 s on 4 vCPUs (Intel Xeon).", "ωB97X-D3(BJ) relaxations of a neutral species, with its vibrations, and its single points in four functionals and with spin–orbit coupling, and its ions at that structure, its Hartree–Fock orbitals and its dipole in small fields, in PySCF, 2 runs (7 to 8 atoms): 839 to 2,791 s each on 8 vCPUs (AMD EPYC).", "CCSD(T) in a quadruple-zeta basis, in PySCF, 6 runs (8 atoms): 594 to 6,219 s each on 32 vCPUs (AMD EPYC, Intel Xeon).", "search over the ions' shapes, conformers and spins, with the learned potential OrbMol-v2, 2 runs (7 to 8 atoms): 23 to 46 s each on 4 vCPUs (AMD EPYC).", "ωB97X-D3(BJ) relaxations of a cation, with its vibrations, and its single points in four functionals and with spin–orbit coupling, in PySCF, 2 runs (7 to 8 atoms): 746 to 1,978 s each on 8 vCPUs (AMD EPYC).", "ωB97X-D3(BJ) relaxations of an anion, with its vibrations, and its single points in four functionals and with spin–orbit coupling, in PySCF, 2 runs (7 to 8 atoms): 928 to 1,400 s each on 8 vCPUs (AMD EPYC, Intel Xeon).", "CCSD(T) in a quadruple-zeta basis, in PySCF, 7 runs (6 to 7 atoms): 481 to 4,611 s each on 16 vCPUs (AMD EPYC).", "ωB97X-D3(BJ) relaxations of a neutral species, with its vibrations, and its single points in four functionals and with spin–orbit coupling, and its ions at that structure, its Hartree–Fock orbitals and its dipole in small fields, in PySCF, 2 runs (1 to 2 atoms): 20 to 21 s each on 4 vCPUs (AMD EPYC).", "CCSD(T) in a quadruple-zeta basis, in PySCF, 5 runs (1 to 2 atoms): 6 to 11 s each on 4 vCPUs (AMD EPYC).", "ωB97X-D3(BJ) relaxations of a cation, with its vibrations, and its single points in four functionals and with spin–orbit coupling, in PySCF, 2 runs (1 to 2 atoms): 14 to 26 s each on 4 vCPUs (AMD EPYC).", "ωB97X-D3(BJ) relaxations of an anion, with its vibrations, and its single points in four functionals and with spin–orbit coupling, in PySCF (1 atoms): 13 s on 4 vCPUs (AMD EPYC).", "ωB97X-D3(BJ) relaxations of a neutral species, with its vibrations, and its single points in four functionals and with spin–orbit coupling, in PySCF (6 atoms): 340 s on 8 vCPUs (AMD EPYC).", "ωB97X-D3(BJ) relaxations of an anion, in PySCF (2 atoms): 14 s on 4 vCPUs (AMD EPYC)."]}